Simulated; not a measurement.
{"formula": "Mn8Si", "space_group": "Fmm2", "property": "relaxed structure and formation energy", "method": {"name": "r²SCAN", "program": "dft", "known_error": "On magnetic metals in our tests, it missed measured formation enthalpies by 0.08 eV per atom and volumes by 2% on average. Its competing phases and elements may have used one too. Put on one zero, their energies agreed within 0.13 meV per atom in nine of ten, but about one magnetic run in fifty ended in another state."}, "notes": ["A learned potential took the relaxation's first steps, and DFT finished it. No distortion of lower symmetry was looked for, except any that an order of spins or orbitals brings, so the crystal may be unstable against one.", "The hull is built from a list of measured and predicted phases of these elements, in the same method. Most of those were relaxed by a learned potential and then loosely by DFT, which in a few left the potential's cell as it was.", "In our tests the cohesive energies of 22 transition metals missed by 0.4 eV per atom on average, and a compound carries its elements' errors in proportion.", "The states at the Fermi level are averaged over about 0.1 eV.", "A label such as Mn1 counts that element's sites, in the structure's order.", "The formation energy is relative to antiferromagnetic δ-Mn (lower in r²SCAN than its usual form) and diamond Si.", "Our list of phases has no other structure of this formula, so none was compared.", "A non-collinear magnetic order, of which none was calculated, may be lower.", "r²SCAN can give a metal moments that are too large, or that the real one lacks, and can choose the wrong order.", "r²SCAN's large moments on Mn made several metals' volumes over 5% too large in our tests."], "structure": {"cell": {"a": 3.857, "b": 11.646, "c": 10.815}, "sites": [["Mn", "4a", 0, 0, 0], ["Mn", "4a", 0, 0, 0.3303], ["Mn", "8c", 0, 0.163, 0.1619], ["Mn", "8c", 0, 0.1661, 0.5], ["Mn", "8c", 0, 0.1666, 0.8291], ["Si", "4a", 0, 0, 0.6749]], "relaxed_in": "r²SCAN", "before_relaxation": {"source": "a calculated one from the Alexandria database", "space_group": "I4/mmm", "cell": {"a": 7.459, "c": 3.522}, "sites": [["Mn", "8h", 0.3283, 0.3283, 0], ["Mn", "8i", 0.3403, 0, 0], ["Si", "2a", 0, 0, 0]]}}, "values": {"formation_energy_eV_per_atom": -0.074, "energy_above_hull_meV_per_atom": 52, "cohesive_energy_eV_per_atom": 3.46, "band_gap_eV": 0.0, "states_at_fermi_level_per_eV_per_atom": 0.65, "unenhanced_sommerfeld_coefficient_mJ_per_K2_per_mol_of_atoms": 1.53, "density_g_per_cm3": 6.39, "volume_Å3_per_atom": 13.49, "magnetic_order": "ferrimagnetic", "kind_of_order_is_decided_in_this_method": true, "net_moment_μB_per_formula_unit": 5.31, "dimensions_of_bonding": 3, "is_polar": true, "nearest_neighbours_Å": {"Mn–Si": 2.56, "Mn–Mn": 2.58}, "neighbours": {"Mn1": "10 Mn at 2.58 to 2.73 Å and 2 Si at 2.70 Å [cuboctahedron]", "Mn2": "2 Si at 2.56 Å and 10 Mn at 2.63 to 2.74 Å [cuboctahedron]", "Mn3": "10 Mn at 2.58 to 2.80 Å and 2 Si at 2.71 Å [cuboctahedron]", "Mn4": "11 Mn at 2.60 to 2.75 Å and 1 Si at 2.71 Å [cuboctahedron]", "Mn5": "1 Si at 2.56 Å and 11 Mn at 2.64 to 2.74 Å [cuboctahedron]", "Si": "12 Mn (4 at 2.56, 2 at 2.70 and 6 at 2.71 Å) [cuboctahedron]"}, "shortest_distances_of_other_pairs_Å": {"Si–Si": 3.86}, "lowest_mixture_of_other_formulas": [{"formula": "Mn", "share_of_atoms": 0.556}, {"formula": "Mn3Si", "space_group": "I4/mmm", "share_of_atoms": 0.444, "formation_energy_eV_per_atom": -0.283, "structure_is_from": "our own calculations"}], "energy_above_that_mixture_meV_per_atom": 52}, "notes_on_the_results": {"notes": ["The crystal's relaxation began in space group I4/mmm with 9 atoms in the primitive cell, and didn't keep that symmetry."]}, "run_times": {"relaxation_and_ground_state": ["The learned potential PET-OMat, first guess at the structure, which DFT may not use (9 atoms): 8 s on 4 vCPUs (AMD EPYC).", "r²SCAN single point (9 atoms, 81 k-points, spin-polarised): 3.3 min on 4 vCPUs (AMD EPYC 7R13).", "r²SCAN single point (9 atoms, 648 k-points, spin-polarised, light settings): 52 s on one H100 GPU.", "r²SCAN relaxation, 4 runs (9 atoms, spin-polarised): from 32 s (320 k-points, 4 steps) to 1.8 min (320 k-points, 14 steps) on 4 vCPUs (Intel Xeon), summing to 4.2 min.", "r²SCAN relaxation, 3 runs (spin-polarised): from 17 s (9 atoms, 320 k-points, 7 steps) to 25 s (18 atoms, 180 k-points, 6 steps) on 16 vCPUs, summing to 65 s.", "r²SCAN relaxation, 2 runs (spin-polarised): 4 s (18 atoms, 160 k-points, 6 steps) and 5 s (9 atoms, 320 k-points, 8 steps) on one H100 GPU.", "r²SCAN single point, 36 runs (spin-polarised): from 7 s to 2.6 min (both of those: 9 atoms, 375 k-points, light settings) on 4 vCPUs, summing to 19 min.", "r²SCAN single point, 8 runs (spin-polarised, light settings): from 6 s (18 atoms, 192 k-points) to 25 s (9 atoms, 375 k-points) on 16 vCPUs, summing to 95 s.", "r²SCAN single point, with its SCF unconverged (9 atoms, 648 k-points, spin-polarised, light settings): 5.2 min on 4 vCPUs (Intel Xeon 6975P-C).", "r²SCAN single point with band energies (9 atoms, 648 k-points, bands at 373 k-points, spin-polarised): 4 s on one H100 GPU.", "Together these used 2.8 vCPU-hours and 65 s of an H100."]}}